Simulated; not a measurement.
{"formula": "C3H8CaNO7P", "space_group": "P2_1", "property": "Seebeck coefficient against doping and temperature", "of": {"carriers": "holes"}, "method": {"name": "Boltzmann equation at a constant relaxation time, on HSE06's bands with spin–orbit coupling, as our own script fitted them to its levels and r²SCAN's", "program": "The DFT code and BoltzTraP2 26.3.1", "known_error": "In our only tests with gaps over 1 eV in r²SCAN, on three oxides and TiCoSb, whose gaps reach 2.2 eV, it fell short of all 14 measured coefficients, typically by a third. Our checks add no k-points between the lines that a note describes, so a value can occasionally be off by several times what they show, above all where many bands cross near an edge, as in a supercell."}, "notes": ["Each mass is that of one parabolic band with as many holes and the same conductivity or Seebeck coefficient.", "While one sign of carrier conducts, the coefficient depends on how the relaxation time changes with energy, and not on its length. The second set of values has scattering in proportion to the density of states, which in doped crystals missed measurements by more, nearly always falling short, and sometimes had the wrong sign.", "Doping only moves the Fermi level in the static crystal's bands, which is crude at 10²¹ per cm³. Phonon drag and polarons are left out, and whether the crystal can be so doped or so heated isn't calculated.", "The remaining notes are on the crystal's structure and ground state.", "The gap in r²SCAN+rVV10 is typically 20 to 30% too narrow, by our tests."], "caution": "Some of these results are doubtful; see the notes after them.", "structure": {"cell": {"a": 5.49, "b": 12.517, "c": 5.684, "beta": 104.91}, "sites": [["Ca", "2a", 0.0508, -0.0031, 0.0412], ["C", "2a", 0.1359, 0.2407, 0.8341], ["C", "2a", 0.2191, 0.207, 0.6104], ["C", "2a", 0.4935, 0.7141, 0.3301], ["P", "2a", 0.367, 0.5508, 0.5766], ["O", "2a", 0.0513, 0.3326, 0.8406], ["O", "2a", 0.1659, 0.1728, 0.0028], ["O", "2a", 0.1805, 0.5026, 0.3567], ["O", "2a", 0.2754, 0.5518, 0.8062], ["O", "2a", 0.3617, 0.9298, 0.8511], ["O", "2a", 0.3738, 0.0002, 0.3904], ["O", "2a", 0.3921, 0.6784, 0.5245], ["N", "2a", 0.0943, 0.2749, 0.3998], ["H", "2a", 0.0973, 0.7713, 0.6231], ["H", "2a", 0.1309, 0.2431, 0.2411], ["H", "2a", 0.1591, 0.125, 0.5643], ["H", "2a", 0.1466, 0.3548, 0.4194], ["H", "2a", 0.3622, 0.9512, 0.6845], ["H", "2a", 0.434, 0.7972, 0.2963], ["H", "2a", 0.417, 0.6678, 0.1638], ["H", "2a", 0.5106, 0.9636, 0.9568]], "relaxed_in": "r²SCAN+rVV10", "starting_structure": "a measured one from the Crystallography Open Database"}, "values": {"net_doping_per_cm3": [1e+18, 1e+19, 1e+20, 1e+21], "seebeck_coefficient_microvolt_per_K": {"300 K": [751, 552, 354, 154], "600 K": [788, 589, 390, 188], "900 K": [812, 613, 415, 214]}, "seebeck_coefficient_with_scattering_by_density_of_states_microvolt_per_K": {"300 K": [730, 532, 333, 132], "600 K": [781, 582, 384, 184], "900 K": [812, 614, 416, 217]}, "seebeck_coefficient_by_axis_microvolt_per_K": {"best conducting": {"300 K": [750, 551, 353, 153], "600 K": [784, 586, 387, 184], "900 K": [803, 605, 406, 204]}, "second": {"300 K": [754, 556, 357, 156], "600 K": [795, 597, 398, 198], "900 K": [829, 631, 432, 234]}, "third": {"300 K": [null, null, null, null], "600 K": [null, null, null, null], "900 K": [null, null, null, null]}}, "conductivity_over_relaxation_time_1e18_per_ohm_m_s": {"300 K": [0.003, 0.03, 0.3, 2.7], "600 K": [0.0018, 0.018, 0.18, 1.6], "900 K": [0.0013, 0.013, 0.12, 1.1]}, "conductivity_over_relaxation_time_by_axis_1e18_per_ohm_m_s": {"best conducting": {"300 K": [0.0072, 0.072, 0.71, 6.4], "600 K": [0.0043, 0.043, 0.43, 3.8], "900 K": [0.0029, 0.029, 0.29, 2.6]}, "second": {"300 K": [0.0018, 0.018, 0.17, 1.6], "600 K": [0.0011, 0.011, 0.11, 0.99], "900 K": [0.0008, 0.008, 0.079, 0.74]}, "third": {"300 K": [null, null, null, null], "600 K": [null, null, null, null], "900 K": [null, null, null, null]}}, "fermi_level_below_the_valence_band_top_eV": {"300 K": [-0.18, -0.12, -0.06, 0.01], "600 K": [-0.4, -0.28, -0.16, -0.04], "900 K": [-0.64, -0.46, -0.28, -0.1]}, "conductivity_mass_in_electron_masses": {"300 K": [9.3, 9.3, 9.4, 11], "600 K": [15, 15, 16, 17], "900 K": [22, 22, 23, 25]}, "seebeck_mass_in_electron_masses": {"300 K": [7.3, 7.3, 7.2, 6.3], "600 K": [4.9, 4.9, 4.8, 4.3], "900 K": [3.9, 3.9, 3.9, 3.6]}, "highest_power_factor_over_relaxation_time_1e10_W_per_m_K2_s": {"300 K": 6.7, "600 K": 5.8, "900 K": 5.2}, "doping_at_that_power_factor_per_cm3": {"300 K": 7e+20, "600 K": 9e+20, "900 K": 1e+21}, "seebeck_coefficient_at_that_power_factor_microvolt_per_K": {"300 K": 191, "600 K": 199, "900 K": 214}, "gap_of_these_bands_eV": 6.74}, "ground_state": {"method": "r²SCAN+rVV10", "program": "dft", "energy_above_hull_meV_per_atom": 98, "magnetic_order": "none"}, "notes_on_the_results": {"notes": ["The holes are so heavy that they may hop rather than move in bands, which the calculation assumes.", "The bands are r²SCAN's, corrected by a fit to HSE06's own levels at 37 k-points. Near the edges the fit misses a point that is left out of it by about 1 meV, on average.", "The bands have a gap of 6.74 eV, against a gap of 5.42 eV in r²SCAN with spin–orbit coupling.", "The sums count the calculated bands' states within 1.2 eV of the band edges, with BoltzTraP2's limit on the Fermi function's argument (fd._FD_XMAX) set to 60. For the second set, our script finds the mean squared velocity at each energy in bins of 0.005 meV, on up to eight randomly shifted k-meshes.", "BoltzTraP2 interpolated the bands from 261 k-points that symmetry leaves distinct, and misses further points near the edges by about 1 meV. The crystal's lattice planes lie up to 12.5 Å apart, so each k-point near a band edge was put on a line of 16 across the zone, at right angles to those planes. As a check, the sums were repeated with lines of half as many, and with a Fourier series that is smoother from one line to the next, each time with other random shifts. That changes the given tables of Seebeck coefficients and conductivities by 2% or less, with a coefficient's size taken as at least 86 μV/K and at most 500. Any that it changes by over 5%, or doesn't give, is null, as is an axis's coefficient wherever its conductivity is. So is any mass or power factor that rests on one, or itself changes by over 10%, or whose best doping isn't settled. The values along an axis are null wherever it conducts under 2% as well as the best, since the fit's errors of a few meV can exceed the bands' own dispersion along it.", "The values without an axis are for grains of all orientations side by side. In so low a symmetry the axes are the conductivity's principal ones, which are found anew at each doping and temperature. It can conduct under 5% as well along the third as it does at best, so the coefficient there is of little use.", "The highest power factor is sought among the dopings of 10¹⁷ to 10²¹ per cm³ that give the coefficient the carriers' own sign, and leave the Fermi level within 0.5 eV of the gap. At 900 K it is still rising at one of those limits."]}, "run_times": {"this_property": ["r²SCAN single point (42 atoms, 24 k-points): 29 s on 4 vCPUs (AMD EPYC).", "r²SCAN single point (42 atoms, 96 k-points): 25 s on 16 vCPUs (AMD EPYC).", "r²SCAN single point with band energies, 3 runs (42 atoms, 24 k-points): from 12 s (bands at 10 k-points) to 37 s (bands at 87 k-points) on 16 vCPUs (AMD EPYC), summing to 69 s.", "r²SCAN+SOC single point with band energies, 3 runs (42 atoms, 24 k-points): from 70 s (bands at 49 k-points) to 73 s (bands at 38 k-points) on 16 vCPUs (Intel Xeon), summing to 3.6 min.", "Gaussian-process model of a hybrid's correction to the bands, 3 runs: 1 to 2 s each on 4 vCPUs (AMD EPYC), summing to 4 s.", "HSE06+SOC single point with band energies, 3 runs (42 atoms, 12 k-points, light settings): from 3.1 min (bands at 9 k-points) to 3.5 min (bands at 12 k-points) on 32 vCPUs (Intel Xeon), summing to 9.7 min.", "r²SCAN+SOC single point with band energies, 3 runs (42 atoms, 24 k-points): from 4.2 min to 5.1 min (both of those: bands at 73 k-points) on 16 vCPUs (Intel Xeon), summing to 14 min.", "BoltzTraP2, band interpolation and Boltzmann transport, 3 runs (42 atoms, 32 bands): from 38 s (145 irreducible k-points) to 48 s (261 irreducible k-points) on 4 vCPUs (Intel Xeon), summing to 2.2 min.", "Together these used 11 vCPU-hours."]}}